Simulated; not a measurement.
{"formula": "CaAg2Ge2", "space_group": "I4/mmm", "property": "Seebeck coefficient against doping and temperature", "of": {"carriers": "electrons"}, "method": {"name": "Boltzmann equation at a constant relaxation time, on r²SCAN's bands with spin–orbit coupling", "program": "The DFT code and BoltzTraP2 26.3.1", "known_error": "In our tests on six undoped semimetals at 300 K, it had the wrong sign in four, and missed the measured coefficients by 9 to 177 μV/K. In later tests with the DFT code on ScAs and WSi₂, whose bands overlap by over 1 eV, it had the right signs, and missed their small coefficients by up to 7 μV/K. Our only test on a doped crystal whose bands overlap by over 0.1 eV in r²SCAN was Cu₃SbSe₄, which is really a semiconductor, and there it missed measured coefficients by up to 340 μV/K."}, "notes": ["Each mass is that of one parabolic band with as many electrons and the same conductivity or Seebeck coefficient. Those are of the electrons alone, and count the undoped crystal's own among them. The Seebeck mass is null where no such band was found.", "The values without an axis are for grains of all orientations side by side.", "While one sign of carrier conducts, the coefficient depends on how the relaxation time changes with energy, and not on its length. The second set of values has scattering in proportion to the density of states, which in doped crystals missed measurements by more, nearly always falling short, and sometimes had the wrong sign. Among undoped semimetals it had the measured sign in CoSi, NbP, NbAs, TaAs and ScAs, but on r²SCAN's bands not in Fe₂VAl.", "Doping only moves the Fermi level in the static crystal's bands, which is crude at 10²¹ per cm³. Phonon drag and polarons are left out, and whether the crystal can be so doped or so heated isn't calculated."], "caution": "Some of these results are doubtful; see the notes after them.", "values": {"seebeck_coefficient_microvolt_per_K": null}, "structure": {"cell": {"a": 4.323, "c": 10.895}, "sites": [["Ca", "2a", 0, 0, 0], ["Ag", "4d", 0, 0.5, 0.25], ["Ge", "4e", 0, 0, 0.3901]], "relaxed_in": "r²SCAN", "starting_structure": "a measured one from the Crystallography Open Database"}, "ground_state": {"method": "r²SCAN", "program": "dft", "energy_above_hull_meV_per_atom": 14, "magnetic_order": "none"}, "notes_on_the_results": {"notes": ["The interpolation misses further points by about 12 meV and puts a band edge 86 meV beyond every calculated level, which is more than our check allows. So the figures are only a guide, and aren't counted as this crystal's values.", "The undoped crystal's own electrons and holes change the coefficient by 10 μV/K or more up to 10²¹ per cm³ at 300 K, up to 10²¹ at 600 K and up to 10²¹ at 900 K, and the second set's often at heavier doping and lower temperature too. Those values, of which some even have their sign reversed, hang on the overlap, and on giving electrons and holes the same relaxation time. r²SCAN can close a real gap.", "The bands have an overlap of 3.25 eV, against an overlap of 3.18 eV without spin–orbit coupling. A narrow gap or an overlap can change much with the method, and these results with it.", "Within 0.3 eV of their bottom, the conduction bands have minima at the zone-boundary point k = (0.5, 0.5, 0.5) (2 valleys) and at a point near k = (0.35, 0.35, 0) (4 valleys, 0.25 eV higher). Here k is in the reciprocal axes of the conventional cell. Valleys with a barrier of under 15 meV between them count as one.", "BoltzTraP2 interpolated the bands from 794 k-points that symmetry leaves distinct, and misses further points in and around the overlap by about 12 meV.", "If the real crystal has a gap, even HSE06 may leave it too narrow or closed, since the structure was relaxed without one, which can move the bonds that set it.", "The undoped values hang on the overlap, and the coefficient above all on the assumption that electrons and holes have the same relaxation time. At 900 K the two sets disagree even in its sign, so the bands alone don't settle it.", "No doping that was calculated gives the coefficient the carriers' own sign, so they have no power factor."]}, "run_times": {"this_property": ["r²SCAN+SOC single point with band energies, 4 runs (5 atoms, 512 k-points): from 10 s (bands at 48 k-points) to 31 s (bands at 256 k-points) on 16 vCPUs (AMD EPYC), summing to 95 s.", "BoltzTraP2, band interpolation and Boltzmann transport (5 atoms, 8 bands, 794 irreducible k-points): 34 s on 4 vCPUs (AMD EPYC).", "BoltzTraP2, band interpolation and search for valleys (5 atoms, 8 bands, 794 irreducible k-points): 27 s on 4 vCPUs (AMD EPYC).", "Together these used 29 vCPU-minutes."]}}